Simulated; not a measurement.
{"series": "Core levels after a step on bare Ge(100), with buckled dimers (p(2×2)): AlL₃ dissociates at its bond to L", "what_changes": "the ligand L", "about": "These values are gathered from the members' own records, and the series may have further members that aren't given here. A pair of members is compared in the methods that have both. The methods disagree on it if two put it in opposite orders, each by more than any stated margin, and it's otherwise too close to tell if one is within that margin. Signs are counted likewise. A percentage is null where the mean size is within the margin. Agreement between methods doesn't show that they're right.", "quantities": [{"quantity": "Al 2p3/2 binding energy from the clean face's vacuum level, in eV", "methods_and_checks": ["Plane-wave PAW DFT in VASP 6.6.1, as the difference of total energies with and without a core hole, corrected on a surface for the hole's periodic images. Each functional takes the same structure, which r²SCAN+rVV10 in our DFT code relaxed, mostly from a learned potential's proposal. Each element's binding energies are tied to one measured line, so the functionals' agreement on their size shows little, and it's their changes between members that test them. The runs have a frozen core, and on our test molecules r²SCAN's 2p shifts of Al, Si, P and S were on average 6 to 7% larger than all-electron PySCF's, by up to 0.6 eV, and some metals' were off by as large a share or more. A small shift whose initial- and final-state parts nearly cancel can be off by a larger one. A member with unlike atoms of an element gives the sort that its note names. Unless the quantity names an element, that atom can be of another element from one member to the next, as the one that binds comes first. Outside metals each face has its own zero, its vacuum level, so a change of binding energy between faces includes that of their potentials, and spectra wouldn't show it as it stands. Members can differ in their site and coverage, and their own records have the known errors."], "members": [{"member": "Cl (monomer)", "note": "2p3/2 of Al in AlCl2, bonded to 2 Cl, and to 2 Ge of the surface; its sort is unchecked against measurements", "r²SCAN": 78.35, "HSE06": 78.28, "PBEsol": 78.18}, {"member": "Me (monomer)", "note": "2p3/2 of Al in C2H6Al, bonded to 2 C, and to 2 Ge of the surface; its sort is unchecked against measurements", "r²SCAN": 77.26, "HSE06": 77.17, "PBEsol": 77.22}], "agreement": {"margin": 0.1, "all methods": {"on_each_member's_sign": {"agree": 2, "disagree": 0}, "on_each_pair's_order": {"agree": 1, "disagree": 0}}, "HSE06 against r²SCAN": {"on_each_member's_sign": {"agree": 2, "disagree": 0}, "on_each_pair's_order": {"agree": 1, "disagree": 0}, "mean_difference": -0.08, "mean_absolute_difference_as_percent_of_the_mean_size": 0.1, "mean_absolute_difference_in_changes_between_members_as_percent_of_their_mean_size": 1.8}, "PBEsol against r²SCAN": {"on_each_member's_sign": {"agree": 2, "disagree": 0}, "on_each_pair's_order": {"agree": 1, "disagree": 0}, "mean_difference": -0.105, "mean_absolute_difference_as_percent_of_the_mean_size": 0.1, "mean_absolute_difference_in_changes_between_members_as_percent_of_their_mean_size": 11.9}}}, {"quantity": "shift from the substrate's own line, of a surface atom that the species has changed, in eV", "methods_and_checks": ["Plane-wave PAW DFT in VASP 6.6.1, as the difference of total energies with and without a core hole, corrected on a surface for the hole's periodic images. Each functional takes the same structure, which r²SCAN+rVV10 in our DFT code relaxed, mostly from a learned potential's proposal. Each element's binding energies are tied to one measured line, so the functionals' agreement on their size shows little, and it's their changes between members that test them. The runs have a frozen core, and on our test molecules r²SCAN's 2p shifts of Al, Si, P and S were on average 6 to 7% larger than all-electron PySCF's, by up to 0.6 eV, and some metals' were off by as large a share or more. A small shift whose initial- and final-state parts nearly cancel can be off by a larger one. A member with unlike atoms of an element gives the sort that its note names. Unless the quantity names an element, that atom can be of another element from one member to the next, as the one that binds comes first. Outside metals each face has its own zero, its vacuum level, so a change of binding energy between faces includes that of their potentials, and spectra wouldn't show it as it stands. Members can differ in their site and coverage, and their own records have the known errors."], "members": [{"member": "Cl (monomer)", "note": "3d5/2 of surface Ge bonded to 3 Ge, and to Cl of the species; its sort is unchecked against measurements", "r²SCAN": 0.53, "HSE06": 0.56, "PBEsol": 0.47}, {"member": "Me (monomer)", "note": "3d5/2 of surface Ge bonded to 3 Ge, and to C of the species; its sort is unchecked against measurements", "r²SCAN": 0.05, "HSE06": 0.07, "PBEsol": 0.04}], "agreement": {"margin": 0.1, "all methods": {"on_each_member's_sign": {"agree": 1, "disagree": 0, "too_close_to_tell": 1}, "on_each_pair's_order": {"agree": 1, "disagree": 0}}, "HSE06 against r²SCAN": {"on_each_member's_sign": {"agree": 1, "disagree": 0, "too_close_to_tell": 1}, "on_each_pair's_order": {"agree": 1, "disagree": 0}, "mean_difference": 0.025, "mean_absolute_difference_as_percent_of_the_mean_size": 8.6, "mean_absolute_difference_in_changes_between_members_as_percent_of_their_mean_size": 2.1}, "PBEsol against r²SCAN": {"on_each_member's_sign": {"agree": 1, "disagree": 0, "too_close_to_tell": 1}, "on_each_pair's_order": {"agree": 1, "disagree": 0}, "mean_difference": -0.035, "mean_absolute_difference_as_percent_of_the_mean_size": 12.1, "mean_absolute_difference_in_changes_between_members_as_percent_of_their_mean_size": 10.4}}}]}